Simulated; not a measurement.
{"title": "Infrared bands before and after a step. First ligand exchange, on β-Si₃N₄(0001) with 6.0 NH₂ and 6.0 NH per nm²: HfBr₄ binds at N–H and loses Br as HBr", "sort": "first ligand exchange", "process": "Steps of this sort occur in a precursor's half-cycle of atomic layer deposition. These molecules and this surface are one of many combinations that were calculated for comparison, and need not be a working process.", "equation": "N–H* + HfBr₄ → N–HfBr₃* + HBr", "notation": "A star marks what is bound to the surface.", "surface": "β-Si₃N₄(0001) with 6.0 NH₂ and 6.0 NH per nm²", "molecules": ["HfBr₄, hafnium tetrabromide", "HBr, hydrogen bromide"], "series": [{"series": "on several surfaces: HfBr₄ binds at X–H and loses Br as HBr", "what_changes": "the surface", "here": "β-Si₃N₄(0001) with 6.0 NH₂ and 6.0 NH per nm²"}, {"series": "on β-Si₃N₄(0001) with 6.0 NH₂ and 6.0 NH per nm²: MBr₄ binds at N–H and loses Br as HBr", "what_changes": "the central atom M", "here": "Hf"}, {"series": "on β-Si₃N₄(0001) with 6.0 NH₂ and 6.0 NH per nm²: HfL₄ binds at N–H and loses L as HL", "what_changes": "the ligand L", "here": "Br"}], "method": {"structures": "The slab was cut from the bulk crystal, with five atomic planes. Its lowest layers are held at the bulk's places, and their cut bonds are capped with H. Its top was annealed with the learned potential PET-MAD-S 1.6, and r²SCAN+rVV10 then chose among several forms. The cell has r²SCAN+rVV10's own lattice constants. The crystal's own narrow channels run straight through the slab, to its held back. A learned potential (or in a few steps a rule) proposed the step's product, and r²SCAN+rVV10 in our DFT code relaxed it and the surface before the step. Lower forms may exist. The periodic cell is 13.16 by 13.16 Å at 120°, with about 10 Å of vacuum along z. For this record each method relaxed all but the 60 held atoms again, in that same cell, by our quasi-Newton optimiser on VASP's forces, to 0.015 eV/Å unless a doubt says otherwise.", "dft": "Plane-wave PAW DFT in VASP 6.6.1, with a cutoff of 520 eV, the Γ point alone, Gaussian smearing of 0.01 eV, a dipole correction, and no spin unless a note says so. A value is r²SCAN+rVV10's unless it names another method.", "vibrations": "Each method's force constants are from central differences of its forces, at ±0.03 Å, or ±0.015 Å for an H on C, N, O, F or another H. Only the atoms whose positions are listed move: the added and the reacting groups, some other groups whose bond to H the step stretches, shortens or turns, and some of the atoms that hold them. The others are held in place, and atoms that a translation of the slab relates share their constants.", "bands": "A band gathers nearby modes with one assignment, and gives their summed intensity and their mean wavenumber, weighted by the intensities of r²SCAN+rVV10's modes. Another method's modes, and those with every moving H replaced by D, are matched by overlap, and left out where that is poor. Modes under 300 cm⁻¹ aren't given, nor the slab's own, nor most that are dark because like groups move out of phase. A band's coupling is the kinetic energy that the held neighbours would have as free masses, as a share of its own. It's stated from 4%, where the band is less sure, and the band is left out from 8%, or from 30% for a ligand's own motion. Some that are given still lie among the slab's own phonons, and would mix with them.", "assignments": "Our code makes the assignments, by each bond's share of the potential energy and the bends' kinetic energies. Shares are rough for bends, and for bonds in a ring or a bridge, so a name with a share under half is unsure too. “On” lists a group's bonded neighbours, and a dash says nothing of a bond's order. Symmetric and antisymmetric compare a bridge's bonds to like atoms, and otherwise the like bonds of the atom that is named first. A skeletal bend changes the directions of the named atom's bonds to heavy atoms. Its share is scaled down above 1100 cm⁻¹, where such motion is mostly recoil. A group is called hydrogen-bonded if its H points towards a C, N, O or F within 2.2 Å, and weakly so within 2.6 Å. Those limits are 2.3 and 2.9 Å for a heavier chalcogen or halogen, and 1.8 and 2.05 Å for a hydride. A force constant is the Cartesian one between the bond's two atoms, along the bond, and not a valence one.", "intensities": "An intensity is the usual double-harmonic one, per mole of cells, for only the named directions of the field. The normal one is from the slope of the whole cell's dipole, so it includes the slab's screening, and is that for a field in the vacuum. That slope is found from the forces in fields of ±0.1 V/Å in PBEsol, and otherwise from the displacements. The in-plane one sums both directions, from PBEsol's Born charges by perturbation theory, with no dipole correction. These are rough on so few k-points, and what their sum misses zero by is taken off the slab's own heavy atoms. ", "anharmonicity": "“With anharmonicity” is an estimate for stretches of H, which takes each bond as a Morse oscillator whose exponent is from DFT's forces at ±0.06 Å, with one exponent for all of a carbon's H. It's rough for hydrogen-bonded groups."}, "known_errors": ["Against 27 measured bands of groups on oxides and nitrides, mostly as powders or films, r²SCAN+rVV10's wavenumbers (with anharmonicity for stretches of H, and otherwise harmonic) are a median 1.5% off, or 27 cm⁻¹, with 11 too high. 25 are within 6%, and the worst is 9% off. Of 24 differences of 20 cm⁻¹ or more between like bands, 19 have the right sign, and their median error is 60%. 2 more measured bands couldn't be matched with a calculated one. 1 hadn't finished, and couldn't turn the verdict. That missed our marks, which were a median of 2.5%, nine in ten within 6%, four signs in five, and differences to 50%.", "Intensities weren't checked on surfaces. In 21 measured bands of 8 small gases, r²SCAN+rVV10's are a median 18% off, and lie between 0.7 and 1.6 times the measured ones, which are themselves unsure by 10 to 20%.", "The former's intensities of over 10 km/mol changed by a median of under 1% (at most 87%).", "The former's intensities of over 10 km/mol changed by a median 3% (at most 25%).", "Wavenumbers are unscaled, and are for this one structure at rest, with its periodic images moving in phase. Overtones, Fermi resonances, line widths, temperature, other conformers and sites, and coupling to groups that are held are all left out."], "before_the_step": {"moving_atoms": "Si₆N₉H₁₅", "modes_given": "41 of 90", "bands": [{"assignment": "antisymmetric N–H stretch of weakly hydrogen-bonded NH₂ on Si", "at": "N133 N134 N135 N142 N143 N153", "modes": 6, "harmonic_per_cm": {"r²SCAN+rVV10": 3600, "rev-vdW-DF2": 3491, "PBEsol": 3509}, "with_anharmonicity_per_cm": 3442, "harmonic_with_D_per_cm": 2654, "bond_Å": {"r²SCAN+rVV10": 1.011, "rev-vdW-DF2": 1.021, "PBEsol": 1.023}, "force_constant_eV_per_Å2": 41.8, "hydrogen_bond": "2.24 Å from H to N"}, {"assignment": "symmetric N–H stretch of weakly hydrogen-bonded NH₂ on Si", "at": "N133 N134 N135 N142 N143 N153", "modes": 6, "harmonic_per_cm": {"r²SCAN+rVV10": 3499, "rev-vdW-DF2": 3392, "PBEsol": 3368}, "with_anharmonicity_per_cm": 3340, "harmonic_with_D_per_cm": 2529, "normal_intensity_km_per_mol": {"r²SCAN+rVV10": 0.0, "rev-vdW-DF2": 0.3, "PBEsol": 14}, "bond_Å": {"r²SCAN+rVV10": 1.011, "rev-vdW-DF2": 1.021, "PBEsol": 1.023}, "force_constant_eV_per_Å2": 41.8, "hydrogen_bond": "2.24 Å from H to N"}, {"assignment": "N–H stretch of weakly hydrogen-bonded NH on two Si", "at": "N98 N101 N105", "modes": 3, "harmonic_per_cm": {"r²SCAN+rVV10": 3394, "rev-vdW-DF2": 3260, "PBEsol": 3161}, "with_anharmonicity_per_cm": 3222, "harmonic_with_D_per_cm": 2479, "bond_Å": {"r²SCAN+rVV10": 1.021, "rev-vdW-DF2": 1.032, "PBEsol": 1.04}, "force_constant_eV_per_Å2": 38.1, "hydrogen_bond": "2.24 Å from H to N"}, {"assignment": "scissor of NH₂ on Si", "at": "N133 N134 N135 N142 N143 N153", "modes": 6, "harmonic_per_cm": {"r²SCAN+rVV10": 1534, "rev-vdW-DF2": 1484, "PBEsol": 1447}, "range_per_cm": [1522, 1538], "by_field_per_cm": {"normal": 1537, "in_plane": 1524}, "harmonic_with_D_per_cm": 1153}, {"assignment": "bend of NH on two Si", "at": "N98 N101 N105", "modes": 3, "harmonic_per_cm": {"r²SCAN+rVV10": 1217, "rev-vdW-DF2": 1193, "PBEsol": 1191}, "range_per_cm": [1209, 1230], "by_field_per_cm": {"normal": 1228, "in_plane": 1216}, "harmonic_with_D_per_cm": 1037}, {"assignment": "antisymmetric Si–N stretch of NH on two Si", "at": "N98 N101", "coupling_percent": 4, "modes": 2, "harmonic_per_cm": {"r²SCAN+rVV10": 948, "rev-vdW-DF2": 925, "PBEsol": 930}, "range_per_cm": [946, 953], "bond_Å": {"r²SCAN+rVV10": 1.709, "rev-vdW-DF2": 1.718, "PBEsol": 1.718}, "force_constant_eV_per_Å2": 20.4}, {"assignment": "rock of NH₂ on Si", "at": "N133 N134 N135 N142 N143 N153", "share_percent": 79, "modes": 6, "harmonic_per_cm": {"r²SCAN+rVV10": 880, "rev-vdW-DF2": 869, "PBEsol": 881}, "range_per_cm": [871, 901], "by_field_per_cm": {"normal": 899, "in_plane": 880}, "harmonic_with_D_per_cm": 708}, {"assignment": "Si–N stretch of NH₂ on Si", "at": "N133 N134 N135 N142 N143 N153", "mixed_with": "motion of the slab's own bonds (14%)", "modes": 6, "harmonic_per_cm": {"r²SCAN+rVV10": 836, "rev-vdW-DF2": 811, "PBEsol": 823}, "range_per_cm": [825, 848], "by_field_per_cm": {"normal": 848, "in_plane": 833}, "harmonic_with_D_per_cm": 793, "bond_Å": {"r²SCAN+rVV10": 1.728, "rev-vdW-DF2": 1.741, "PBEsol": 1.732}, "force_constant_eV_per_Å2": 20.2}, {"assignment": "bend of NH on two Si", "at": "N98 N101 N105", "share_percent": 71, "modes": 3, "harmonic_per_cm": {"r²SCAN+rVV10": 777, "rev-vdW-DF2": 784, "PBEsol": 838}, "range_per_cm": [771, 785], "normal_intensity_km_per_mol": {"r²SCAN+rVV10": 1.6, "rev-vdW-DF2": 1.1, "PBEsol": 18}, "in_plane_intensity_km_per_mol": {"PBEsol": 230}}], "strongest_left_out_for_their_coupling": ["wag of NH₂ on Si", "torsion of NH₂ on Si", "symmetric Si–N stretch of NH on two Si", "antisymmetric Si–N stretch of NH on two Si", "skeletal bend at NH on two Si", "skeletal bend at Si on four N"]}, "after_the_step": {"moving_atoms": "HfSi₇N₉H₁₄Br₃", "modes_given": "42 of 102", "bands": [{"assignment": "antisymmetric N–H stretch of NH₂ on Si", "at": "N135", "modes": 1, "harmonic_per_cm": {"r²SCAN+rVV10": 3588, "rev-vdW-DF2": 3483, "PBEsol": 3507}, "with_anharmonicity_per_cm": 3430, "harmonic_with_D_per_cm": 2644, "normal_intensity_km_per_mol": {"r²SCAN+rVV10": 1.4, "rev-vdW-DF2": 1.4, "PBEsol": 3.8}, "bond_Å": {"r²SCAN+rVV10": 1.012, "rev-vdW-DF2": 1.021, "PBEsol": 1.022}, "force_constant_eV_per_Å2": 41.7}, {"assignment": "antisymmetric N–H stretch of weakly hydrogen-bonded NH₂ on Si", "at": "N133 N142", "modes": 2, "harmonic_per_cm": {"r²SCAN+rVV10": 3574, "rev-vdW-DF2": 3466, "PBEsol": 3483}, "range_per_cm": [3563, 3583], "with_anharmonicity_per_cm": 3416, "harmonic_with_D_per_cm": 2631, "normal_intensity_km_per_mol": {"r²SCAN+rVV10": 0.2, "rev-vdW-DF2": 0.2, "PBEsol": 1.1}, "bond_Å": {"r²SCAN+rVV10": 1.012, "rev-vdW-DF2": 1.022, "PBEsol": 1.023}, "force_constant_eV_per_Å2": 41.5, "hydrogen_bond": "2.73 Å from H to Br"}, {"assignment": "antisymmetric N–H stretch of weakly hydrogen-bonded NH₂ on Hf and Si", "at": "N143", "modes": 1, "harmonic_per_cm": {"r²SCAN+rVV10": 3528, "rev-vdW-DF2": 3413, "PBEsol": 3409}, "with_anharmonicity_per_cm": 3364, "harmonic_with_D_per_cm": 2601, "bond_Å": {"r²SCAN+rVV10": 1.015, "rev-vdW-DF2": 1.025, "PBEsol": 1.027}, "force_constant_eV_per_Å2": 40.3, "hydrogen_bond": "2.49 Å from H to Br or N"}, {"assignment": "N–H stretch of NH on two Si", "at": "N105", "modes": 1, "harmonic_per_cm": {"r²SCAN+rVV10": 3519, "rev-vdW-DF2": 3410, "PBEsol": 3416}, "with_anharmonicity_per_cm": 3359, "harmonic_with_D_per_cm": 2571, "normal_intensity_km_per_mol": {"r²SCAN+rVV10": 1.4, "rev-vdW-DF2": 0.2, "PBEsol": 1.5}, "bond_Å": {"r²SCAN+rVV10": 1.013, "rev-vdW-DF2": 1.023, "PBEsol": 1.025}, "force_constant_eV_per_Å2": 41.0}, {"assignment": "N–H stretch of weakly hydrogen-bonded NH₂ on Hf and Si", "at": "N134", "modes": 1, "harmonic_per_cm": {"r²SCAN+rVV10": 3518, "rev-vdW-DF2": 3404, "PBEsol": 3403}, "with_anharmonicity_per_cm": 3357, "harmonic_with_D_per_cm": 2576, "bond_Å": {"r²SCAN+rVV10": 1.015, "rev-vdW-DF2": 1.025, "PBEsol": 1.027}, "force_constant_eV_per_Å2": 40.2, "hydrogen_bond": "2.26 Å from H to N"}, {"assignment": "symmetric N–H stretch of NH₂ on Si", "at": "N135", "modes": 1, "harmonic_per_cm": {"r²SCAN+rVV10": 3498, "rev-vdW-DF2": 3394, "PBEsol": 3410}, "with_anharmonicity_per_cm": 3341, "harmonic_with_D_per_cm": 2530, "bond_Å": {"r²SCAN+rVV10": 1.012, "rev-vdW-DF2": 1.022, "PBEsol": 1.022}, "force_constant_eV_per_Å2": 41.6}, {"assignment": "symmetric N–H stretch of weakly hydrogen-bonded NH₂ on Si", "at": "N133 N142", "modes": 2, "harmonic_per_cm": {"r²SCAN+rVV10": 3473, "rev-vdW-DF2": 3356, "PBEsol": 3311}, "range_per_cm": [3472, 3480], "with_anharmonicity_per_cm": 3305, "harmonic_with_D_per_cm": 2517, "bond_Å": {"r²SCAN+rVV10": 1.013, "rev-vdW-DF2": 1.023, "PBEsol": 1.026}, "force_constant_eV_per_Å2": 40.9, "hydrogen_bond": "2.59 Å from H to Br"}, {"assignment": "free N–H stretch of hydrogen-bonded NH₂ on Hf and Si", "at": "N153", "modes": 1, "harmonic_per_cm": {"r²SCAN+rVV10": 3434, "rev-vdW-DF2": 3323, "PBEsol": 3332}, "with_anharmonicity_per_cm": 3272, "harmonic_with_D_per_cm": 2513, "bond_Å": {"r²SCAN+rVV10": 1.021, "rev-vdW-DF2": 1.031, "PBEsol": 1.032}, "force_constant_eV_per_Å2": 38.7}, {"assignment": "symmetric N–H stretch of weakly hydrogen-bonded NH₂ on Hf and Si", "at": "N143", "modes": 1, "harmonic_per_cm": {"r²SCAN+rVV10": 3427, "rev-vdW-DF2": 3320, "PBEsol": 3299}, "with_anharmonicity_per_cm": 3262, "harmonic_with_D_per_cm": 2479, "normal_intensity_km_per_mol": {"r²SCAN+rVV10": 0.0, "rev-vdW-DF2": 0.1, "PBEsol": 1.7}, "bond_Å": {"r²SCAN+rVV10": 1.016, "rev-vdW-DF2": 1.026, "PBEsol": 1.029}, "force_constant_eV_per_Å2": 39.8, "hydrogen_bond": "2.33 Å from H to Br or N"}, {"assignment": "N–H stretch of weakly hydrogen-bonded NH₂ on Hf and Si", "at": "N134", "modes": 1, "harmonic_per_cm": {"r²SCAN+rVV10": 3317, "rev-vdW-DF2": 3200, "PBEsol": 3182}, "with_anharmonicity_per_cm": 3137, "harmonic_with_D_per_cm": 2412, "bond_Å": {"r²SCAN+rVV10": 1.025, "rev-vdW-DF2": 1.036, "PBEsol": 1.039}, "force_constant_eV_per_Å2": 36.6, "hydrogen_bond": "2.37 Å from H to Br"}, {"assignment": "N–H stretch of hydrogen-bonded NH₂ on Hf and Si", "at": "N153", "modes": 1, "harmonic_per_cm": {"r²SCAN+rVV10": 3231, "rev-vdW-DF2": 3115, "PBEsol": 3029}, "with_anharmonicity_per_cm": 3048, "harmonic_with_D_per_cm": 2347, "bond_Å": {"r²SCAN+rVV10": 1.033, "rev-vdW-DF2": 1.044, "PBEsol": 1.051}, "force_constant_eV_per_Å2": 33.8, "hydrogen_bond": "2.05 Å from H to N"}, {"assignment": "N–H stretch of hydrogen-bonded NH on two Si", "at": "N98", "modes": 1, "harmonic_per_cm": {"r²SCAN+rVV10": 3105, "rev-vdW-DF2": 2968, "PBEsol": 2803}, "with_anharmonicity_per_cm": 2876, "harmonic_with_D_per_cm": 2272, "bond_Å": {"r²SCAN+rVV10": 1.034, "rev-vdW-DF2": 1.047, "PBEsol": 1.06}, "force_constant_eV_per_Å2": 32.2, "hydrogen_bond": "1.85 Å from H to N"}, {"assignment": "scissor of NH₂ on Si", "at": "N133 N135 N142", "modes": 3, "harmonic_per_cm": {"r²SCAN+rVV10": 1567, "rev-vdW-DF2": 1521, "PBEsol": 1494}, "range_per_cm": [1552, 1581], "harmonic_with_D_per_cm": 1171}, {"assignment": "scissor of NH₂ on Hf and Si", "at": "N134 N143 N153", "modes": 3, "harmonic_per_cm": {"r²SCAN+rVV10": 1555, "rev-vdW-DF2": 1504, "PBEsol": 1476}, "range_per_cm": [1539, 1563], "by_field_per_cm": {"normal": 1557, "in_plane": 1549}, "harmonic_with_D_per_cm": 1150}, {"assignment": "bend of NH on two Si", "at": "N98", "modes": 1, "harmonic_per_cm": {"r²SCAN+rVV10": 1268, "rev-vdW-DF2": 1250, "PBEsol": 1265}, "normal_intensity_km_per_mol": {"r²SCAN+rVV10": 0.0, "rev-vdW-DF2": 0.0, "PBEsol": 0.2}}, {"assignment": "bend of NH on two Si", "at": "N105", "mixed_with": "antisymmetric Si–N stretch of NH on two Si (18%)", "modes": 1, "harmonic_per_cm": {"r²SCAN+rVV10": 1159, "rev-vdW-DF2": 1127, "PBEsol": 1106}}, {"assignment": "wag of NH₂ on Hf and Si", "at": "N153", "share_percent": 46, "mixed_with": "twist of NH₂ on Hf and Si (43%)", "modes": 1, "harmonic_per_cm": {"r²SCAN+rVV10": 1076, "rev-vdW-DF2": 1048, "PBEsol": 1056}}, {"assignment": "antisymmetric Si–N stretch of N on Hf and two Si", "at": "N101", "share_percent": 59, "modes": 1, "harmonic_per_cm": {"r²SCAN+rVV10": 1049, "rev-vdW-DF2": 1020, "PBEsol": 1036}, "harmonic_with_D_per_cm": 1047, "bond_Å": {"r²SCAN+rVV10": 1.704, "rev-vdW-DF2": 1.713, "PBEsol": 1.707}, "force_constant_eV_per_Å2": 19.1}, {"assignment": "wag of NH₂ on Hf and Si", "at": "N153", "share_percent": 50, "mixed_with": "twist of NH₂ on Hf and Si (30%)", "modes": 1, "harmonic_per_cm": {"r²SCAN+rVV10": 1037, "rev-vdW-DF2": 1010, "PBEsol": 994}, "normal_intensity_km_per_mol": {"r²SCAN+rVV10": 1.5, "rev-vdW-DF2": 1.1, "PBEsol": 6.6}}, {"assignment": "antisymmetric Si–N stretch of NH on two Si", "at": "N98", "modes": 1, "harmonic_per_cm": {"r²SCAN+rVV10": 969, "rev-vdW-DF2": 947, "PBEsol": 951}, "bond_Å": {"r²SCAN+rVV10": 1.705, "rev-vdW-DF2": 1.713, "PBEsol": 1.713}, "force_constant_eV_per_Å2": 20.4}, {"assignment": "twist of NH₂ on Hf and Si", "at": "N134", "share_percent": 70, "modes": 1, "harmonic_per_cm": {"r²SCAN+rVV10": 951, "rev-vdW-DF2": 935, "PBEsol": 925}}, {"assignment": "wag of NH₂ on Hf and Si", "at": "N134", "share_percent": 44, "mixed_with": "rock of NH₂ on Si (41%)", "modes": 1, "harmonic_per_cm": {"r²SCAN+rVV10": 898, "rev-vdW-DF2": 876, "PBEsol": 863}}, {"assignment": "rock of NH₂ on Si", "at": "N133 N135", "share_percent": 59, "mixed_with": "wag of NH₂ on Hf and Si (21%)", "modes": 2, "harmonic_per_cm": {"r²SCAN+rVV10": 895, "rev-vdW-DF2": 877, "PBEsol": 869}, "range_per_cm": [886, 902], "by_field_per_cm": {"normal": 902, "in_plane": 894}, "harmonic_with_D_per_cm": 699}, {"assignment": "twist of NH₂ on Hf and Si", "at": "N143", "share_percent": 34, "mixed_with": "rock of NH₂ on Hf and Si (27%); Si–N stretch of NH₂ on Si (17%)", "modes": 1, "harmonic_per_cm": {"r²SCAN+rVV10": 878, "rev-vdW-DF2": 847, "PBEsol": 848}}, {"assignment": "Si–N stretch of NH₂ on Si", "at": "N133 N135 N142", "share_percent": 59, "coupling_percent": 5, "modes": 3, "harmonic_per_cm": {"r²SCAN+rVV10": 855, "rev-vdW-DF2": 829, "PBEsol": 828}, "range_per_cm": [836, 862], "harmonic_with_D_per_cm": 812, "bond_Å": {"r²SCAN+rVV10": 1.725, "rev-vdW-DF2": 1.739, "PBEsol": 1.734}, "force_constant_eV_per_Å2": 20.4}, {"assignment": "rock of NH₂ on Si", "at": "N142", "share_percent": 50, "mixed_with": "Si–N stretch of NH₂ on Si (20%); motion of the slab's own bonds (16%)", "coupling_percent": 4, "modes": 1, "harmonic_per_cm": {"r²SCAN+rVV10": 822, "rev-vdW-DF2": 804, "PBEsol": 801}}, {"assignment": "Si–N stretch of NH₂ on Hf and Si", "at": "N134 N143", "share_percent": 54, "modes": 3, "harmonic_per_cm": {"r²SCAN+rVV10": 817, "rev-vdW-DF2": 790, "PBEsol": 798}, "range_per_cm": [786, 840], "by_field_per_cm": {"normal": 828, "in_plane": 814}, "harmonic_with_D_per_cm": 790, "bond_Å": {"r²SCAN+rVV10": 1.751, "rev-vdW-DF2": 1.763, "PBEsol": 1.757}, "force_constant_eV_per_Å2": 17.2}, {"assignment": "bend of NH on two Si", "at": "N98", "share_percent": 59, "modes": 1, "harmonic_per_cm": {"r²SCAN+rVV10": 792, "rev-vdW-DF2": 795}, "normal_intensity_km_per_mol": {"r²SCAN+rVV10": 1.3, "rev-vdW-DF2": 2.6}}, {"assignment": "wag of NH₂ on Hf and Si", "at": "N143", "share_percent": 68, "coupling_percent": 5, "modes": 1, "harmonic_per_cm": {"r²SCAN+rVV10": 767, "rev-vdW-DF2": 746, "PBEsol": 725}}, {"assignment": "Si–N stretch of NH₂ on Hf and Si", "at": "N153", "share_percent": 77, "coupling_percent": 8, "modes": 1, "harmonic_per_cm": {"r²SCAN+rVV10": 750, "rev-vdW-DF2": 727, "PBEsol": 739}, "harmonic_with_D_per_cm": 722, "bond_Å": {"r²SCAN+rVV10": 1.79, "rev-vdW-DF2": 1.803, "PBEsol": 1.794}, "force_constant_eV_per_Å2": 12.7}, {"assignment": "twist of NH₂ on Hf and Si", "at": "N143", "share_percent": 40, "mixed_with": "rock of NH₂ on Hf and Si (29%)", "coupling_percent": 4, "modes": 1, "harmonic_per_cm": {"r²SCAN+rVV10": 707, "rev-vdW-DF2": 683, "PBEsol": 669}, "harmonic_with_D_per_cm": 527}], "strongest_left_out_for_their_coupling": ["wag of NH₂ on Si", "skeletal bend at NH on two Si", "antisymmetric Si–N stretch of NH on two Si", "torsion of NH₂ on Si", "symmetric Si–N stretch of NH on two Si", "skeletal bend at Si on Hf and four N"]}, "difference_spectrum": {"about": "r²SCAN+rVV10's harmonic spectrum of the moving groups alone, after the step less before, for a field along the normal, with Gaussian lines 20 cm⁻¹ wide at half height. These are its largest peaks above 1120 cm⁻¹ that come from the bands given, each as the km/mol of one line of the same height. A band that only shifts makes a loss beside a gain, though one of the two can be too low or too weak to be listed. Gases aren't included. Nor are any groups that were held, whose intensities can change by as much or more, as an adsorbate screens or turns them.", "peaks": [{"per_cm": 3601, "mostly": "antisymmetric N–H stretch of weakly hydrogen-bonded NH₂ on Si"}, {"per_cm": 3526, "mostly": "antisymmetric N–H stretch of weakly hydrogen-bonded NH₂ on Hf and Si"}, {"per_cm": 3475, "mostly": "symmetric N–H stretch of weakly hydrogen-bonded NH₂ on Si"}, {"per_cm": 3395, "mostly": "N–H stretch of weakly hydrogen-bonded NH on two Si"}, {"per_cm": 3317, "mostly": "N–H stretch of weakly hydrogen-bonded NH₂ on Hf and Si"}, {"per_cm": 3231, "mostly": "N–H stretch of hydrogen-bonded NH₂ on Hf and Si"}, {"per_cm": 3105, "mostly": "N–H stretch of hydrogen-bonded NH on two Si"}, {"per_cm": 1579, "mostly": "scissor of NH₂ on Si"}, {"per_cm": 1561, "mostly": "scissor of NH₂ on Si"}, {"per_cm": 1537, "mostly": "scissor of NH₂ on Si"}, {"per_cm": 1230, "mostly": "bend of NH on two Si"}, {"per_cm": 1159, "mostly": "bend of NH on two Si"}], "held_groups": "By PBEsol's forces in fields of ±0.1 V/Å, and with each bond as a local mode, the held bonds' stretches' summed normal intensity goes from 143 to 109 km/mol for 12 N–H."}, "run_times": ["r²SCAN+rVV10 relaxation in VASP, after a rough warm-up in PBEsol, 2 runs (159 to 162 atoms): 837 to 1,284 s each on 32 vCPUs (AMD EPYC).", "r²SCAN+rVV10 force constants and dipole derivatives by finite differences in VASP, after a rough warm-up in PBEsol, 22 runs (159 to 162 atoms): 1,017 to 6,996 s each on 32 vCPUs (AMD EPYC, Intel Xeon).", "rev-vdW-DF2 relaxation in VASP, after a rough warm-up in PBEsol, 2 runs (159 to 162 atoms): 1,133 to 1,480 s each on 16 vCPUs (AMD EPYC, Intel Xeon).", "rev-vdW-DF2 force constants and dipole derivatives by finite differences in VASP, after a rough warm-up in PBEsol, 19 runs (159 to 162 atoms): 813 to 8,430 s each on 16 vCPUs (AMD EPYC).", "PBEsol relaxation in VASP, after a rough warm-up in PBEsol, 2 runs (159 to 162 atoms): 748 to 1,545 s each on 16 vCPUs (AMD EPYC).", "PBEsol force constants and dipole derivatives by finite differences in VASP, after a rough warm-up in PBEsol, 19 runs (159 to 162 atoms): 569 to 3,545 s each on 16 vCPUs (AMD EPYC, Intel Xeon).", "PBEsol Born charges by perturbation theory in VASP, after a rough warm-up in PBEsol, 2 runs (159 to 162 atoms): 4,001 to 7,464 s each on 16 vCPUs (AMD EPYC).", "PBEsol forces in two fields along the normal in VASP, after a rough warm-up in PBEsol, 2 runs (159 to 162 atoms): 367 to 470 s each on 16 vCPUs (AMD EPYC)."]}